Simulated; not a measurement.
{"formula": "Na3BiO4", "space_group": "P2/c", "property": "infrared spectrum", "method": {"name": "r²SCAN, from the harmonic vibrations at Γ and the Born charges", "program": "dft", "known_error": "In our tests of r²SCAN on 200 measured infrared and Raman lines of 41 crystals, half of the frequencies were within 1.6% and nine in ten within 7%, soft ones worst, but no intensity was compared with a measurement."}, "notes": ["By symmetry, the optical modes are 10Ag + 14Bg, seen in Raman spectra alone; and 9Au + 12Bu, seen in infrared spectra alone.", "Only a few kinds of bond are examined in naming a mode's motion, so it may also stretch others.", "The lines are at their harmonic, transverse frequencies. Stability away from Γ wasn't calculated. Intensities are areas, averaged over directions and for a mole of the formula as it's written. A relative one has the largest as 100, and is null where symmetry forbids the line. Brackets give the direction of the field that is absorbed. Only the main shares of the kinetic energy are given.", "The values leave out spin–orbit coupling.", "The remaining notes are on the crystal's structure and ground state.", "The gap in r²SCAN is typically 20 to 30% too narrow, by our tests."], "caution": "The crystal's structure or ground state is in some doubt; see the notes after the results.", "structure": {"cell": {"a": 5.839, "b": 6.676, "c": 5.652, "beta": 109.81}, "sites": [["Na", "2e", 0, 0.1023, 0.25], ["Na", "2e", 0, 0.6292, 0.25], ["Na", "2f", 0.5, 0.8816, 0.25], ["Bi", "2f", 0.5, 0.363, 0.25], ["O", "4g", 0.2646, 0.1538, 0.0315], ["O", "4g", 0.2913, 0.3989, 0.5012]], "relaxed_in": "r²SCAN", "starting_structure": "a measured one from the Crystallography Open Database"}, "values": {"infrared_active_lines": 21, "strongest_line_cm-1": 306, "its_intensity_km_per_mol": 799, "total_intensity_km_per_mol": 3332, "highest_polar_longitudinal_frequency_cm-1": 592, "lines": [{"frequency_cm-1": 89, "symmetry": "Bg", "relative_intensity": null, "raman_active": true, "kinetic_energy": "Bi 77%, Na 17%"}, {"frequency_cm-1": 100, "symmetry": "Bu (⊥ b)", "relative_intensity": 5, "raman_active": false, "kinetic_energy": "Na 87%"}, {"frequency_cm-1": 124, "symmetry": "Au (∥ b)", "relative_intensity": 11, "raman_active": false, "kinetic_energy": "Na 87%"}, {"frequency_cm-1": 125, "symmetry": "Bu (⊥ b)", "relative_intensity": 8, "raman_active": false, "kinetic_energy": "Na 85%"}, {"frequency_cm-1": 134, "symmetry": "Ag", "relative_intensity": null, "raman_active": true, "kinetic_energy": "Bi 65%, Na 29%"}, {"frequency_cm-1": 135, "symmetry": "Ag", "relative_intensity": null, "raman_active": true, "kinetic_energy": "Na 75%, Bi 20%"}, {"frequency_cm-1": 138, "symmetry": "Bg", "relative_intensity": null, "raman_active": true, "kinetic_energy": "Na 89%"}, {"frequency_cm-1": 153, "symmetry": "Bg", "relative_intensity": null, "raman_active": true, "kinetic_energy": "Na 75%, Bi 21%"}, {"frequency_cm-1": 169, "symmetry": "Bg", "relative_intensity": null, "raman_active": true, "kinetic_energy": "Bi 57%, Na 37%"}, {"frequency_cm-1": 170, "symmetry": "Bu (⊥ b)", "relative_intensity": 5, "raman_active": false, "kinetic_energy": "Na 73%, O 15%"}, {"frequency_cm-1": 186, "symmetry": "Bg", "relative_intensity": null, "raman_active": true, "kinetic_energy": "Na 92%"}, {"frequency_cm-1": 204, "symmetry": "Bu (⊥ b)", "relative_intensity": 0, "raman_active": false, "kinetic_energy": "Na 89%"}, {"frequency_cm-1": 209, "symmetry": "Au (∥ b)", "relative_intensity": 5, "raman_active": false, "kinetic_energy": "Na 81%"}, {"frequency_cm-1": 209, "symmetry": "Ag", "relative_intensity": null, "raman_active": true, "kinetic_energy": "Na 83%"}, {"frequency_cm-1": 213, "symmetry": "Bu (⊥ b)", "relative_intensity": 30, "raman_active": false, "kinetic_energy": "Na 70%, O 24%"}, {"frequency_cm-1": 225, "symmetry": "Bg", "relative_intensity": null, "raman_active": true, "kinetic_energy": "Na 80%, O 18%"}, {"frequency_cm-1": 245, "symmetry": "Bg", "relative_intensity": null, "raman_active": true, "kinetic_energy": "O 56%, Na 39%"}, {"frequency_cm-1": 257, "symmetry": "Au (∥ b)", "relative_intensity": 7, "raman_active": false, "kinetic_energy": "Na 90%"}, {"frequency_cm-1": 259, "symmetry": "Ag", "relative_intensity": null, "raman_active": true, "kinetic_energy": "Na 88%"}, {"frequency_cm-1": 259, "symmetry": "Bu (⊥ b)", "relative_intensity": 9, "raman_active": false, "kinetic_energy": "O 89%"}, {"frequency_cm-1": 263, "symmetry": "Bg", "relative_intensity": null, "raman_active": true, "kinetic_energy": "O 74%, Na 25%"}, {"frequency_cm-1": 273, "symmetry": "Ag", "relative_intensity": null, "raman_active": true, "kinetic_energy": "O 96%"}, {"frequency_cm-1": 276, "symmetry": "Bu (⊥ b)", "relative_intensity": 7, "raman_active": false, "kinetic_energy": "Na 70%, O 25%"}, {"frequency_cm-1": 278, "symmetry": "Bg", "relative_intensity": null, "raman_active": true, "kinetic_energy": "Na 77%"}, {"frequency_cm-1": 280, "symmetry": "Au (∥ b)", "relative_intensity": 0, "raman_active": false, "kinetic_energy": "O 99%"}, {"frequency_cm-1": 306, "symmetry": "Bu (⊥ b)", "relative_intensity": 100, "raman_active": false, "kinetic_energy": "O 56%, Na 42%"}, {"frequency_cm-1": 327, "symmetry": "Bg", "relative_intensity": null, "raman_active": true, "kinetic_energy": "O 57%, Na 42%"}, {"frequency_cm-1": 332, "symmetry": "Bu (⊥ b)", "relative_intensity": 35, "raman_active": false, "kinetic_energy": "O 73%, Na 26%"}, {"frequency_cm-1": 333, "symmetry": "Ag", "relative_intensity": null, "raman_active": true, "kinetic_energy": "O 83%, Na 16%"}, {"frequency_cm-1": 344, "symmetry": "Au (∥ b)", "relative_intensity": 56, "raman_active": false, "kinetic_energy": "O 79%, Na 17%"}, {"frequency_cm-1": 349, "symmetry": "Bg", "relative_intensity": null, "raman_active": true, "kinetic_energy": "O 72%, Na 25%"}, {"frequency_cm-1": 359, "symmetry": "Ag", "relative_intensity": null, "raman_active": true, "kinetic_energy": "O 98%", "motion": "stretches Bi–O"}, {"frequency_cm-1": 384, "symmetry": "Au (∥ b)", "relative_intensity": 4, "raman_active": false, "kinetic_energy": "O 99%"}, {"frequency_cm-1": 391, "symmetry": "Bu (⊥ b)", "relative_intensity": 2, "raman_active": false, "kinetic_energy": "O 93%", "motion": "stretches Bi–O"}, {"frequency_cm-1": 401, "symmetry": "Bg", "relative_intensity": null, "raman_active": true, "kinetic_energy": "O 99%", "motion": "stretches Bi–O"}, {"frequency_cm-1": 413, "symmetry": "Bu (⊥ b)", "relative_intensity": 40, "raman_active": false, "kinetic_energy": "O 85%", "motion": "stretches Bi–O"}, {"frequency_cm-1": 422, "symmetry": "Ag", "relative_intensity": null, "raman_active": true, "kinetic_energy": "O 97%"}, {"frequency_cm-1": 427, "symmetry": "Au (∥ b)", "relative_intensity": 2, "raman_active": false, "kinetic_energy": "O 93%"}, {"frequency_cm-1": 467, "symmetry": "Au (∥ b)", "relative_intensity": 37, "raman_active": false, "kinetic_energy": "O 94%", "motion": "stretches Bi–O"}, {"frequency_cm-1": 481, "symmetry": "Ag", "relative_intensity": null, "raman_active": true, "kinetic_energy": "O 98%", "motion": "stretches Bi–O"}, {"frequency_cm-1": 482, "symmetry": "Bg", "relative_intensity": null, "raman_active": true, "kinetic_energy": "O 98%", "motion": "stretches Bi–O"}, {"frequency_cm-1": 524, "symmetry": "Bu (⊥ b)", "relative_intensity": 42, "raman_active": false, "kinetic_energy": "O 93%", "motion": "stretches Bi–O"}, {"frequency_cm-1": 526, "symmetry": "Bg", "relative_intensity": null, "raman_active": true, "kinetic_energy": "O 93%", "motion": "stretches Bi–O"}, {"frequency_cm-1": 561, "symmetry": "Au (∥ b)", "relative_intensity": 11, "raman_active": false, "kinetic_energy": "O 99%", "motion": "stretches Bi–O"}, {"frequency_cm-1": 583, "symmetry": "Ag", "relative_intensity": null, "raman_active": true, "kinetic_energy": "O 95%", "motion": "stretches Bi–O"}]}, "ground_state": {"method": "r²SCAN", "program": "dft", "energy_above_hull_meV_per_atom": 0, "magnetic_order": "none"}, "notes_on_the_results": {"notes": ["The Born charges, as means over directions and each element's atoms, are 1.09 for Na, 3.95 for Bi and −1.80 for O. A line's dipole needn't follow from the mean Born charges, since their principal values run from 0.60 to 1.41 for Na, from 2.83 to 5.27 for Bi and from −2.83 to −1.22 for O.", "The remaining notes are on the crystal's structure and ground state.", "Learned potentials relaxed some other structures of this formula and put them higher, and DFT didn't calculate them, so one may still be lower."]}, "run_times": {"this_property": ["r²SCAN DFPT Γ-point phonons, permittivity and Born charges with their ground state (16 atoms, 72 k-points, further k-points of its own for the field's response): 52 s on 16 vCPUs (AMD EPYC)."]}}